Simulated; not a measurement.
{"formula": "AcCrMoO6", "space_group": "P312", "property": "effective masses", "method": {"name": "r²SCAN+U without spin–orbit coupling or phonons, as the bare bands' conductivity masses, averaged over each edge's carriers at 300 K", "program": "The DFT code and BoltzTraP2 26.3.1", "known_error": "We have no test on magnets, whose masses depend strongly on the functional and the U."}, "notes": ["A carrier's mass is the harmonic mean over directions.", "The distance to the next band is the least at one k-point, among the states within 0.1 eV of the edge.", "A density-of-states mass is that of one band with both spins which would hold as many carriers.", "Spin–orbit coupling on its heavy atoms can change the masses markedly.", "The moments are held in their order, which a real crystal may have lost at 300 K. Another order, even of nearly the same energy, can halve or double a heavy mass.", "These masses can depend strongly on the U, and with the same U two codes differed by a quarter in one of our tests. Real carriers in such a crystal may hop as small polarons, which are left out.", "Coordinates of k are in the reciprocal axes of the conventional cell.", "The remaining notes are on the crystal's structure and ground state.", "In our tests on oxides, the gap in r²SCAN with a U missed measured ones by 0.5 eV on average, and was about as often too wide as too narrow.", "r²SCAN+U can choose the wrong magnetic order, or give one to a crystal that really has none."], "caution": "Some of these results are doubtful; see the notes after them.", "values": {"electron_mass_mₑ": 2.5, "electron_masses_by_direction_mₑ": {"in the ab plane": 3.4, "along c": 1.7}, "electron_density_of_states_mass_mₑ": 1.5, "effective_density_of_conduction_states_at_300_K_per_cm3": 4.7e+19, "conduction_bottom_at": "Γ", "distance_to_the_next_conduction_band_of_its_spin_eV": 0.2, "distance_to_the_conduction_bottom_of_the_other_spin_eV": 0.19, "hole_mass_mₑ": 2.0, "hole_masses_by_direction_mₑ": {"in the ab plane": 1.7, "along c": 3.1}, "hole_density_of_states_mass_mₑ": 1.9, "effective_density_of_valence_states_at_300_K_per_cm3": 6.4e+19, "valence_top_at": "near k = (0.66, −0.33, 0.01)", "distance_to_the_next_valence_band_of_its_spin_eV": 0.26, "distance_to_the_valence_top_of_the_other_spin_eV": 1.37}, "structure": {"cell": {"a": 5.184, "c": 5.314}, "sites": [["Cr", "1a", 0, 0, 0], ["Ac", "1d", "1/3", "2/3", 0.5], ["Mo", "1e", "2/3", "1/3", 0], ["O", "6l", 0.3416, 0.0532, 0.7958]], "relaxed_in": "r²SCAN+U (U = 1 eV on Cr and 2.7 eV on Mo)", "starting_structure": "a calculated one from the Alexandria database"}, "ground_state": {"method": "r²SCAN+U", "program": "dft", "energy_above_hull_meV_per_atom": 38, "magnetic_order": "ferromagnetic"}, "notes_on_the_results": {"notes": ["The gap of these bands, 1.49 eV, is well under HSE06's, 2.56, but HSE06 can overstate the gaps of such compounds, so either may be the nearer."]}, "run_times": {"this_property": ["r²SCAN+U single point with band energies, 4 runs (9 atoms, 8×8×8 k-mesh, spin-polarised): from 16 s (bands at 65 k-points) to 48 s (bands at 212 k-points) on 16 vCPUs, summing to 2.4 min.", "r²SCAN+U single point with band energies, 2 runs (9 atoms, 8×8×8 k-mesh, spin-polarised): 74 s (bands at 8 k-points) and 1.7 min (bands at 1 k-point) on 4 vCPUs (Intel Xeon).", "BoltzTraP2, band interpolation and Boltzmann transport (9 atoms, 7 bands, 245 irreducible k-points): 10 s on 4 vCPUs (Intel Xeon).", "Together these used 51 vCPU-minutes."]}}